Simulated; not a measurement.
{"formula": "Be2Br3Cl", "space_group": "Cm", "property": "electric field gradients and quadrupole couplings", "method": {"name": "r²SCAN+rVV10", "program": "dft", "known_error": "In our tests on 74 crystals, 83 quadrupole couplings of various elements lay typically 10% from the measured ones, and within 25% four times in five, though small ones can be far off."}, "notes": ["The gradients are for atoms at rest. Vzz is the tensor's principal value of largest size. A coupling is the size of eQVzz/h, for the isotope's tabulated quadrupole moment Q (Stone, IAEA, INDC(NDS)-0833, 2021). A site's number counts its element's sites in the structure's order.", "The remaining notes are on the crystal's structure and ground state.", "The gap of a halide in r²SCAN+rVV10 is typically 25 to 35% too narrow, by our tests."], "values": {"sites": {"Be": {"Vzz_1e21_V_per_m2": -0.038, "asymmetry": 0.19, "isotope": "9Be", "quadrupole_coupling_size_MHz": 0.048, "highest_NQR_line_MHz": 0.024}, "Br1": {"Vzz_1e21_V_per_m2": -22.2, "asymmetry": 0.23, "isotope": "79Br", "quadrupole_coupling_size_MHz": 166, "highest_NQR_line_MHz": 83.8}, "Br2": {"Vzz_1e21_V_per_m2": -22.7, "asymmetry": 0.13, "isotope": "79Br", "quadrupole_coupling_size_MHz": 169, "highest_NQR_line_MHz": 84.8}, "Br3": {"Vzz_1e21_V_per_m2": -22.5, "asymmetry": 0.13, "isotope": "79Br", "quadrupole_coupling_size_MHz": 168, "highest_NQR_line_MHz": 84.1}, "Cl": {"Vzz_1e21_V_per_m2": -10.4, "asymmetry": 0.1, "Vzz_axis": "at 90° to its shortest bond (to Be)", "isotope": "35Cl", "quadrupole_coupling_size_MHz": 20.5, "highest_NQR_line_MHz": 10.3}}}, "structure": {"cell": {"a": 11.634, "b": 5.437, "c": 5.425, "beta": 117.94}, "sites": [["Be", "4b", 0, 0.2458, 0], ["Br", "2a", 0.1181, 0, 0.8902], ["Br", "2a", 0.3806, 0, 0.6641], ["Br", "2a", 0.6165, 0, 0.3391], ["Cl", "2a", 0.8956, 0, 0.0946]], "relaxed_in": "r²SCAN+rVV10", "starting_structure": "a calculated one from the Open Quantum Materials Database"}, "ground_state": {"method": "r²SCAN+rVV10", "program": "dft", "energy_above_hull_meV_per_atom": 7, "magnetic_order": "none"}, "notes_on_the_results": {"notes": ["By Löwdin's projections, Cl's p orbital along the axis of Vzz holds 1.88 electrons, and the two across it 1.70 each on average. These counts move charge from anions to cations, so they compare only between sites with like neighbours, and to about 0.03 electron. In our tests an imbalance of under 0.2 electron followed the gradient poorly."]}, "run_times": {"this_property": ["r²SCAN+rVV10 single point with electric field gradients (6 atoms, 245 k-points): 18 s on 4 vCPUs (Intel Xeon).", "r²SCAN+rVV10 single point (6 atoms, 245 k-points): 22 s on 4 vCPUs (Intel Xeon).", "Together these used 2.7 vCPU-minutes."]}}